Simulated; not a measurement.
{"formula": "BeSnAs2", "space_group": "I-42d", "property": "point defect", "of": {"defect": "Sn on As's site"}, "method": {"name": "HSE06 supercell at one k-point, with the atoms held where r²SCAN left them after a search in PBEsol, and corrected for its size", "program": "VASP 6.6.1, with our DFT code for the band gap and the permittivities, our DFT code for the step to the valence-band top, and pydefect 0.10.1 for the correction", "known_error": "This sort of defect wasn't checked systematically, but donors' levels deeper than 0.1 eV were 0.3 eV from measured ones on average, and anion vacancies' 0.5 eV. Any check of this hybrid's levels against measurement, here or in the notes, used r²SCAN's step from the supercell's highest filled level to the valence-band top. None was repeated with the hybrid's own step, which is used here. That step is calculated in our DFT code, and is taken to be the same in VASP."}, "notes": ["Charges from +3 to −1 were calculated, in a supercell of 48 atoms whose images lie 10.5 Å apart. There, at one mean-value k-point, away from Γ, VASP relaxed 13 defect structures with PBEsol, and then, with r²SCAN, the best at each charge that the defect held. A relaxation stops, often at its first step in the second functional, once it is predicted to gain under 4 meV more in the first or 8 meV in the second, and that gain is counted. One that runs out of steps may have up to 50 meV left. The size correction (after Kumagai and Oba) uses a static permittivity of 13.2 to 13.3 by axis.", "Only the nearest neighbours are listed, so longer bonds may be left out.", "The remaining notes are on the crystal's structure and ground state.", "With spin–orbit coupling a gap in r²SCAN is usually too narrow, so it needn't be nearer the real one than the gap without."], "caution": "Some of these results are doubtful; see the notes after them.", "structure": {"cell": {"a": 5.613, "c": 11.295}, "sites": [["Be", "4a", 0, 0, 0], ["Sn", "4b", 0, 0, 0.5], ["As", "8d", 0.1974, 0.25, 0.125]], "relaxed_in": "r²SCAN", "starting_structure": "a calculated one from the Materials Project"}, "values": {"host_band_gap_eV": 1.33, "stable_charges": [1, 0, -1], "transition_levels": [{"charges": "+1/0", "above_valence_band_eV": 0.06, "below_conduction_band_eV": 1.27}, {"charges": "0/-1", "above_valence_band_eV": 0.48, "below_conduction_band_eV": 0.86}]}, "ground_state": {"method": "r²SCAN", "program": "our DFT code", "energy_above_hull_meV_per_atom": 0, "magnetic_order": "none"}, "notes_on_the_results": {"notes": ["VASP then ran HSE06 on three of the defect's structures and on the perfect cell, with the atoms held. Those are the states that were stable in r²SCAN or might become so, and the hybrid hasn't tested any other charge. The valence-band top is the perfect cell's highest level, moved by HSE06's own step from its k-point to the true top, and the gap of 1.3 eV is HSE06's by our DFT code. These values leave out spin–orbit coupling, which narrows the ground state's gap by 0.11 eV. The step from the perfect cell's highest filled level to the valence-band top is 0.62 eV, by two HSE06 runs in our DFT code on r²SCAN's structures: the perfect supercell at its one k-point, and the crystal's own cell on a k-mesh. Having only one k-point shifts that level, usually downwards through the exact exchange, and counting the step from it cancels that error.", "As the Fermi level rises through the gap, the defect's charge goes from +1 to 0, then −1. (+1/0) lies 0.06 eV above the valence-band top and 1.27 eV below the conduction-band bottom. (0/−1) lies 0.48 eV above the valence-band top and 0.86 eV below the conduction-band bottom.", "Counting from the valence-band top, the study from r²SCAN's energies, in the same gap, has (+1/0) at 0.06 eV; (0/−1) at 0.52 eV.", "At a charge of −1, it has 2 Be at 2.39 Å and 2 Sn at 2.74 Å, where As had 2 Be at 2.28 Å and 2 Sn at 2.62 Å. At a charge of 0, with one unpaired electron and 37% of the atoms' spin on one Sn, it has 2 Be at 2.45 to 2.52 Å and 2 Sn at 2.76 Å, where As had 2 Be at 2.28 Å and 2 Sn at 2.62 Å. At a charge of +1, it has 2 Be at 2.45 to 2.77 Å and 2 Sn at 2.77 to 2.81 Å, where As had 2 Be at 2.28 Å and 2 Sn at 2.62 Å.", "Not every starting structure settled in the search for a distortion that traps a hole at a charge of −1, so a lower state at a charge of 0 may have been missed.", "The level (+1/0) lies so near the valence-band top that the charge +1 may not be stable.", "The remaining notes are on the crystal's structure and ground state.", "At its size, the gap in r²SCAN is typically 20 to 40% too narrow, by our tests, and can be under half the real one."]}, "run_times": {"this_property": ["Our DFT code, r²SCAN single point (8 atoms, 75 k-points): 9 s on 4 vCPUs (Intel Xeon Platinum 8375C).", "Our DFT code, HSE06 single point with band energies, 2 runs (8 atoms, 75 k-points, bands at 1 k-point): 29 s each on 16 vCPUs.", "Our DFT code, r²SCAN single point with band energies (8 atoms, 5×5×5 k-mesh, bands at 4 k-points): 6 s on 4 vCPUs (AMD EPYC).", "Our DFT code, r²SCAN DFPT Γ-point phonons, permittivity and Born charges with their ground state (8 atoms, 147 k-points, 8×8×8 k-mesh for the density and further k-points of its own for the field's response): 5.8 min on 4 vCPUs (Intel Xeon Platinum 8375C).", "pydefect, finite-size charge corrections, 16 runs: 2 to 3 s each on 4 vCPUs (AMD EPYC), summing to 34 s.", "Our DFT code, HSE06 single point of the perfect supercell for the step to the valence-band top (48 atoms, 1 k-point): 18 s on 16 vCPUs (Intel Xeon).", "Our DFT code, HSE06 single point with band edges for the step to the valence-band top (8 atoms, 125 k-points): 18 s on 16 vCPUs (Intel Xeon).", "Its runs, timed or not, include those on the perfect crystal, and the semilocal search for the defect's structures."]}}